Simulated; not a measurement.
{"formula": "Ba6Ag2AuO", "space_group": "P2_1/c", "property": "relaxed structure and formation energy", "method": {"name": "r²SCAN", "program": "dft", "known_error": "On alloys and other crystals with few anions or none in our tests, it missed measured formation enthalpies by 0.05 eV per atom and volumes by 1.5% on average. Its competing phases and elements may have used any of our builds. Put on one zero, their energies agreed within 0.13 meV per atom in nine of ten, but about one magnetic run in fifty ended in another state."}, "notes": ["A learned potential took the relaxation's first steps, and DFT finished it. No distortion of lower symmetry was looked for, except any that an order of spins or orbitals brings, so the crystal may be unstable against one.", "The values with spin–orbit coupling rest on a further run, with no atom moved. All the others leave it out.", "The hull is built from a list of measured and predicted phases of these elements, in the same method. Most of those were relaxed by a learned potential and then loosely by DFT, which in a few left the potential's cell as it was.", "In our tests the cohesive energies of 22 transition metals missed by 0.4 eV per atom on average, and a compound carries its elements' errors in proportion.", "The states at the Fermi level are averaged over about 0.1 eV.", "A label such as Ba1 counts that element's sites, in the structure's order.", "The formation energy is relative to bcc Ba, fcc Ag, fcc Au and O₂ molecules.", "Our list of phases has no other structure of this formula, so none was compared."], "structure": {"cell": {"a": 7.804, "b": 8.502, "c": 13.665, "beta": 124}, "sites": [["Ba", "4e", 0.1417, 0.1683, 0.4418], ["Ba", "4e", 0.2828, 0.7011, 0.4424], ["Ba", "4e", 0.3875, 0.0289, 0.2712], ["Ag", "4e", 0.2062, 0.1003, 0.749], ["Au", "2a", 0, 0, 0], ["O", "2d", 0.5, 0, 0.5]], "relaxed_in": "r²SCAN", "before_relaxation": {"source": "a calculated one from the Alexandria database", "space_group": "P2_1/c", "cell": {"a": 7.849, "b": 8.647, "c": 13.695, "beta": 123.48}, "sites": [["Ba", "4e", 0.1385, 0.1691, 0.4422], ["Ba", "4e", 0.2829, 0.7003, 0.4409], ["Ba", "4e", 0.3925, 0.0298, 0.2709], ["Ag", "4e", 0.2018, 0.1037, 0.7472], ["Au", "2a", 0, 0, 0], ["O", "2d", 0.5, 0, 0.5]]}}, "values": {"formation_energy_eV_per_atom": -0.772, "energy_above_hull_meV_per_atom": 61, "cohesive_energy_eV_per_atom": 3.19, "band_gap_eV": 0.0, "states_at_fermi_level_per_eV_per_atom": 0.62, "unenhanced_sommerfeld_coefficient_mJ_per_K2_per_mol_of_atoms": 1.46, "density_g_per_cm3": 5.53, "volume_Å3_per_atom": 37.58, "magnetic_order": "none", "formation_energy_with_spin_orbit_eV_per_atom": -0.77, "band_gap_with_spin_orbit_eV": 0.0, "states_at_fermi_level_with_spin_orbit_per_eV_per_atom": 0.63, "dimensions_of_bonding": 3, "is_polar": false, "nearest_neighbours_Å": {"Ba–O": 2.74, "Ba–Au": 3.22, "Ba–Ag": 3.39}, "neighbours": {"Ba1": "1 O at 2.83 Å, 1 Au at 3.29 Å, 3 Ag (1 at 3.39, 1 at 3.54 and 1 at 3.98 Å) and 3 Ba (1 at 3.94, 1 at 3.95 and 1 at 4.00 Å)", "Ba2": "1 O at 2.91 Å, 1 Au at 3.22 Å and 3 Ag (1 at 3.48, 1 at 3.62 and 1 at 3.95 Å)", "Ba3": "1 O at 2.74 Å, 1 Au at 3.23 Å and 2 Ag at 3.40 and 3.51 Å", "Ag": "8 Ba at 3.39 to 3.98 Å", "Au": "6 Ba (2 at 3.22, 2 at 3.23 and 2 at 3.29 Å) [octahedron]", "O": "6 Ba (2 at 2.74, 2 at 2.83 and 2 at 2.91 Å) [OBa₆ octahedron]"}, "lowest_mixture_of_other_formulas": [{"formula": "BaAg", "space_group": "Pnma", "share_of_atoms": 0.4, "formation_energy_eV_per_atom": -0.267, "structure_is_from": "the Materials Project"}, {"formula": "Ba2Au", "space_group": "Fd-3m", "share_of_atoms": 0.3, "formation_energy_eV_per_atom": -0.562, "structure_is_from": "Alexandria"}, {"formula": "Ba2O", "space_group": "Ibam", "share_of_atoms": 0.3, "formation_energy_eV_per_atom": -1.86, "structure_is_from": "our own calculations"}], "energy_above_that_mixture_meV_per_atom": 61}, "notes_on_the_results": {"notes": ["No lower state came from starting with parallel spins."]}, "run_times": {"relaxation_and_ground_state": ["The learned potential PET-MAD, first guess at the structure, which DFT may not use (20 atoms): 8 s on 4 vCPUs (AMD EPYC).", "r²SCAN single point, 4 runs (20 atoms): from 13 s (54 k-points, light settings) to 2.0 min (54 k-points, spin-polarised, light settings) on 16 vCPUs (Intel Xeon), summing to 4.4 min.", "r²SCAN relaxation, 2 runs (20 atoms): 30 s (120 k-points, 2 steps) and 31 s (60 k-points, 7 steps) on 16 vCPUs.", "r²SCAN single point with band energies (20 atoms, 72 k-points, bands at 126 k-points): 62 s on 16 vCPUs (Intel Xeon).", "r²SCAN single point with density of states (20 atoms, 36 k-points, 288-point k-mesh for the density of states): 24 s on 16 vCPUs (AMD EPYC).", "r²SCAN+SOC single point with density of states (20 atoms, 36 k-points, 288-point k-mesh for the density of states): 77 s on 16 vCPUs (AMD EPYC).", "Together these used 2.2 vCPU-hours."]}}